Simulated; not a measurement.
{"formula": "La5Sn2Bi", "space_group": "I4/mcm", "property": "relaxed structure and formation energy", "method": {"name": "r²SCAN", "program": "dft", "known_error": "On alloys and other crystals with few anions or none in our tests, it missed measured formation enthalpies by 0.05 eV per atom and volumes by 1.5% on average. Its competing phases and elements may have used any of our builds. Put on one zero, their energies agreed within 0.13 meV per atom in nine of ten, but about one magnetic run in fifty ended in another state."}, "notes": ["A learned potential took the relaxation's first steps, and DFT finished it. No distortion of lower symmetry was looked for, except any that an order of spins or orbitals brings, so the crystal may be unstable against one.", "The values with spin–orbit coupling rest on a further run, with no atom moved and the spins started along c. All the others leave it out.", "The hull is built from a list of measured and predicted phases of these elements, in the same method. Most of those were relaxed by a learned potential and then loosely by DFT, which in a few left the potential's cell as it was.", "Without spin–orbit coupling, which lowers free atoms of Tl, Pb, Bi and Po, the cohesive energy is too high.", "The states at the Fermi level are averaged over about 0.1 eV.", "A label such as La1 counts that element's sites, in the structure's order.", "The formation energy is relative to double hcp La, grey Sn and rhombohedral Bi.", "Our list of phases has no other structure of this formula, so none was compared.", "r²SCAN puts grey tin, the reference for Sn, about 0.1 eV per atom too far below white tin, the metal (against the real difference in Mehl et al., arXiv:2010.07168). So a metal's formation energy can be about 0.1 eV too high for each Sn atom, as our fit to measured intermetallics also finds, with a wide scatter. That changes its energy above the hull only where elemental Sn is a competing phase.", "r²SCAN can give a metal moments that are too large, or that the real one lacks, and can choose the wrong order."], "structure": {"cell": {"a": 8.633, "c": 14.689}, "sites": [["La", "4c", 0, 0, 0], ["La", "16l", 0.1592, 0.6592, 0.1472], ["Sn", "8h", 0.3597, 0.8597, 0], ["Bi", "4a", 0, 0, 0.25]], "relaxed_in": "r²SCAN", "before_relaxation": {"source": "a calculated one from the Alexandria database", "space_group": "I4/mcm", "cell": {"a": 8.606, "c": 14.527}, "sites": [["La", "4c", 0, 0, 0], ["La", "16l", 0.1622, 0.6622, 0.1487], ["Sn", "8h", 0.3645, 0.8645, 0], ["Bi", "4a", 0, 0, 0.25]]}}, "values": {"formation_energy_eV_per_atom": -0.869, "energy_above_hull_meV_per_atom": 24, "cohesive_energy_eV_per_atom": 4.43, "band_gap_eV": 0.0, "states_at_fermi_level_per_eV_per_atom": 0.63, "unenhanced_sommerfeld_coefficient_mJ_per_K2_per_mol_of_atoms": 1.49, "density_g_per_cm3": 6.92, "volume_Å3_per_atom": 34.21, "magnetic_order": "ferromagnetic", "kind_of_order_is_decided_in_this_method": true, "net_moment_μB_per_formula_unit": 3.84, "formation_energy_with_spin_orbit_eV_per_atom": -0.863, "band_gap_with_spin_orbit_eV": 0.0, "states_at_fermi_level_with_spin_orbit_per_eV_per_atom": 0.65, "dimensions_of_bonding": 3, "is_polar": false, "nearest_neighbours_Å": {"La–Sn": 3.27, "La–Bi": 3.58}, "neighbours": {"La1": "4 Sn at 3.33 Å, 2 Bi at 3.67 Å and 8 La at 3.90 Å", "La2": "3 Sn (1 at 3.27 and 2 at 3.37 Å), 2 Bi at 3.58 Å and 6 La at 3.75 to 4.08 Å", "Sn": "8 La (2 at 3.27, 2 at 3.33 and 4 at 3.37 Å) and 1 Sn at 3.43 Å", "Bi": "10 La (8 at 3.58 and 2 at 3.67 Å)"}, "lowest_mixture_of_other_formulas": [{"formula": "La5Sn3", "space_group": "P6_3/mcm", "share_of_atoms": 0.667, "formation_energy_eV_per_atom": -0.832, "structure_is_from": "the Materials Project"}, {"formula": "La2Bi", "space_group": "I4/mmm", "share_of_atoms": 0.25, "formation_energy_eV_per_atom": -0.917, "structure_is_from": "the Materials Project"}, {"formula": "LaBi", "space_group": "Fm-3m", "share_of_atoms": 0.083, "formation_energy_eV_per_atom": -1.312, "structure_is_from": "the Materials Project"}], "energy_above_that_mixture_meV_per_atom": 24}, "run_times": {"relaxation_and_ground_state": ["The learned potential PET-MAD, first guess at the structure, which DFT may not use (16 atoms): 14 s on 4 vCPUs (AMD EPYC).", "r²SCAN single point, 5 runs (16 atoms): from 17 s (16 k-points, spin-polarised) to 57 s (4×4×4 k-mesh, spin-polarised, light settings) on 4 vCPUs (AMD EPYC), summing to 2.8 min.", "r²SCAN single point, 12 runs (spin-polarised): from 24 s to 1.9 min (both of those: 32 atoms, 32 k-points, light settings) on 16 vCPUs (AMD EPYC), summing to 11 min.", "r²SCAN relaxation, 2 runs (spin-polarised): 29 s (16 atoms, 75 k-points, 5 steps) and 46 s (32 atoms, 36 k-points, 4 steps) on 16 vCPUs (AMD EPYC).", "r²SCAN single point, 2 runs (16 atoms, 75 k-points, spin-polarised, light settings): 5.1 to 8.3 min each on 16 vCPUs (AMD EPYC).", "r²SCAN single point with band energies (16 atoms, 200 k-points, bands at 61 k-points, spin-polarised): 53 s on 16 vCPUs (AMD EPYC).", "r²SCAN single point with density of states (16 atoms, 32 k-points, 256-point k-mesh for the density of states, spin-polarised): 20 s on 16 vCPUs (AMD EPYC).", "r²SCAN+SOC single point with density of states (16 atoms, 32 k-points, 256-point k-mesh for the density of states): 75 s on 16 vCPUs (AMD EPYC).", "Together these used 7.6 vCPU-hours."]}}